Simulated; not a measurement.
{"formula": "BiCoO3", "space_group": "P4mm", "property": "dielectric response", "method": {"name": "r²SCAN+U (U = 2.3 eV on Co) finite displacements for the vibrations and the Born charges, by forces and Berry phases, and HSE06 perturbation theory for the electronic permittivity, at 0 K, in its magnetic order", "program": "dft", "known_error": "In our tests of this method on magnetic insulators in which HSE06 gave a value, most of them with a U, the electronic permittivity was typically 5% from the measured one (12 crystals, whose mean errors reached 10%), and the static one typically 7% (15, many measured at room temperature, whose mean errors reached 21%)."}, "notes": ["Perturbation theory here doesn't take r²SCAN with spin, so the electronic permittivity is HSE06's, on the same structure.", "r²SCAN can greatly overstate the polar distortion of a salt of Pb or Bi, and the frequencies and the static permittivity may then be well off.", "The indices and the reflectance, at normal incidence, hold well below the gap and above the vibrations, and the polarisability is by Clausius and Mossotti's relation. A single permittivity is a mean over directions, and the single index and the reflectance follow from the mean electronic permittivity. The principal indices are listed lowest first, and the birefringence is their spread.", "Tensors have x along a and y in the plane of a and b, and a Born tensor is that of the atom at its site's listed position, with a row for each direction of the field. An element's sites are numbered in the structure's order.", "The listed frequencies are harmonic, at Γ and transverse, with each degenerate set given once. Stability away from Γ wasn't calculated.", "The static permittivity is for a cell that keeps its shape, so it leaves out any part from a piezoelectric strain.", "The values leave out spin–orbit coupling.", "The remaining notes are on the crystal's structure and ground state.", "In our tests on oxides, the gap in r²SCAN with a U missed measured ones by 0.5 eV on average, and was about as often too wide as too narrow.", "With spin–orbit coupling a gap in r²SCAN+U is usually too narrow, so it needn't be nearer the real one than the gap without.", "r²SCAN+U can choose the wrong magnetic order, or give one to a crystal that really has none."], "values": {"static_permittivity": 43.4, "electronic_permittivity": 5.84, "ionic_permittivity": 37.6, "refractive_index": 2.42, "principal_refractive_indices": [2.395, 2.395, 2.46], "birefringence": 0.065, "reflectance_below_the_gap": 0.172, "electronic_polarisability_Å3_per_formula_unit": 9.73, "static_permittivity_tensor": [[59.4, 0, 0], [0, 59.4, 0], [0, 0, 11.3]], "electronic_permittivity_tensor": [[5.74, 0, 0], [0, 5.74, 0], [0, 0, 6.05]], "born_charges_e": [{"site": "Bi", "mean": 4.64, "tensor": [[5.07, 0, 0], [0, 5.07, 0], [0, 0, 3.79]]}, {"site": "Co", "mean": 2.78, "tensor": [[2.44, 0, 0], [0, 2.44, 0], [0, 0, 3.45]]}, {"site": "O1", "mean": -2.44, "tensor": [[-2.09, 0, 0], [0, -2.09, 0], [0, 0, -3.13]]}, {"site": "O2", "mean": -2.49, "tensor": [[-2.85, 0, 0], [0, -2.58, 0], [0, 0, -2.05]]}], "infrared_active_frequencies_cm-1": [80, 220, 220, 405, 439, 545, 715], "permittivity_that_each_adds": [32.4, 0.68, 0.44, 2.66, 1.06, 0.1, 0.24], "other_optical_frequencies_cm-1": [378], "highest_polar_longitudinal_frequency_cm-1": 772}, "structure": {"cell": {"a": 3.723, "c": 4.76}, "sites": [["Bi", "1a", 0, 0, 0], ["Co", "1b", 0.5, 0.5, 0.4265], ["O", "1b", 0.5, 0.5, 0.7932], ["O", "2c", 0.5, 0, 0.2711]], "relaxed_in": "r²SCAN+U (U = 2.3 eV on Co)", "starting_structure": "a calculated one from the Alexandria database"}, "ground_state": {"method": "r²SCAN+U", "program": "dft", "energy_above_hull_meV_per_atom": 42, "magnetic_order": "antiferromagnetic"}, "notes_on_the_results": {"notes": ["Of the 37.6 that the ions add to the mean permittivity, 32.4 comes from the vibration at 80 cm⁻¹ (kinetic energy 51% O, 28% Bi and 21% Co). The polar vibrations' mean frequency, weighted by what each adds and taken over inverse squares, is 86 cm⁻¹.", "The lowest optical vibration's kinetic energy is 51% O, 28% Bi and 21% Co, and the highest one's 84% O and 16% Co.", "For comparison, the crystal was relaxed again and calculated wholly in PBEsol, with a U of 3.32 eV on Co. Its volume there is 1.8% smaller. Its gap on the k-mesh is then 1.58 eV. That gives a mean electronic permittivity of 8.20 and a static one of 45.9, with the lowest vibration at 80 cm⁻¹. That relaxation, and any run in PBEsol with phonons or Berry phases, count in this record's times, but not in its values."]}, "run_times": {"this_property": ["r²SCAN+U finite-difference Γ-point phonons with their ground state (10 atoms, 108 k-points, spin-polarised): 58 s on 16 vCPUs (Intel Xeon).", "r²SCAN+U single point with Berry-phase polarisation, 11 runs (10 atoms, 6×6×6 k-mesh, spin-polarised): 29 to 64 s each on 4 vCPUs (Intel Xeon), summing to 9.4 min.", "r²SCAN+U single point with Berry-phase polarisation, 2 runs (10 atoms, 6×6×6 k-mesh, spin-polarised): 31 to 37 s each on 16 vCPUs (Intel Xeon).", "HSE06 single point (10 atoms, 36 k-points, spin-polarised): 48 s on 16 vCPUs (Intel Xeon).", "HSE06 DFPT permittivity and Born charges with their ground state (10 atoms, 36 k-points, further k-points of its own for the field's response, spin-polarised): 6.5 min on 16 vCPUs (Intel Xeon).", "PBEsol+U single point, 4 runs (10 atoms, spin-polarised): from 6 s (36 k-points, light settings) to 11 s (72 k-points) on 4 vCPUs (Intel Xeon), summing to 32 s.", "PBEsol+U search for the lowest filling of the orbitals, 2 runs (10 atoms, 3×3×3 k-mesh, spin-polarised, light settings): 5 s each on 4 vCPUs (Intel Xeon).", "PBEsol+U relaxation (10 atoms, 72 k-points, spin-polarised, 8 steps): 17 s on 4 vCPUs (Intel Xeon).", "PBEsol+U relaxation (10 atoms, 288 k-points, spin-polarised, 2 steps): 5 s on 16 vCPUs (Intel Xeon).", "PBEsol+U single point with band energies, 3 runs (10 atoms, 288 k-points, spin-polarised): from 16 s (bands at 10 k-points) to 25 s (bands at 55 k-points) on 4 vCPUs (Intel Xeon), summing to 58 s.", "PBEsol+U DFPT Γ-point phonons, permittivity and Born charges with their ground state (10 atoms, 108 k-points, further k-points of its own for the field's response, spin-polarised): 32 s on 16 vCPUs (Intel Xeon).", "PBEsol+U DFPT Γ-point phonons with their ground state (10 atoms, 432 k-points, spin-polarised): 66 s on 16 vCPUs (Intel Xeon).", "Together these used 3.7 vCPU-hours."]}}